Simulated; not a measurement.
{"material": "amorphous Sn₅₅Zn₃₄Ga₁₁ oxide", "family": "amorphous oxide semiconductors", "design": {"base": "Sn", "second": "Zn", "second_percent": 34, "third": "Ga", "third_percent": 11, "fourth": null, "fourth_percent": 0}, "nominal_atomic_percent": {"Ga": 4.22, "O": 61.61, "Sn": 21.11, "Zn": 13.05}, "method": "The learned potential PET-MAD-S 1.6 cooled 6 melts of about 99 atoms (starting temperature 3100 to 3600 K) at 68 to 80 K/ps, with its pressure corrected to DFT's, to 45% of their starting temperature, and then to 300 K in a few ps. r²SCAN+rVV10 then relaxed each glass's atoms and volume at 0 K. Springs kept the hot anions from pairing. So fast a quench leaves more disorder than a real glass has, and the composition may really crystallise or unmix. VASP then calculated the cells in r²SCAN+rVV10 at one k-point, without spin. A cell counts as relaxed if no force is over 0.15 eV/Å. A learned potential proposes how the ions follow a strain or a field, and directions in which it slides are pinned. That can leave one cell's modulus a fifth too high. The moduli are Voigt's averages, an upper bound. Neighbours are counted within 1.32 times the cation's usual distance to its three nearest anions, and their means are over the cations. The mean bond length averages each kind of bond's median. The formation energy is from the elements' crystals and molecules, whose runs had their own cutoff and k-meshes, with no correction. The electrons' responses are plain r²SCAN's. ε∞ is from our DFT code, by perturbation theory on a 3×3×3 mesh, with the cells as VASP had relaxed them. The ions' part of κ is VASP's, with Born charges from a finite field at one k-point. The spectrum is VASP's, of independent electrons on a 3×3×3 mesh, with the empty bands raised by HSE06's shift. Tauc's line is fitted where α is 30,000 to 200,000 per cm, and no gap is given where it ends well below the cells' lowest transitions. The index is at 633 nm, from our DFT code's ε∞, with that spectrum's dispersion.", "check_against_measurements": {"summary": "Against measurements on dense films and bulk glasses of oxides and oxynitrides, this method's mean error, and its root-mean-square error in a change, were: density 1% low and 5% (45 cases); Young's modulus 18% low and 21% (29 cases); index 1% high and 3% (34 cases); dielectric constant κ 3% low and 37% (76 cases); Tauc gap 13% low and 23% (31 cases, and 1 with no value). Over amorphous materials of all sorts, they were 1% high and 2% for 50 bond lengths, and 1% high and 13% for 53 coordination numbers. No formation energy or thermal conductivity was compared. Those cases had ε∞ from VASP's finite field at one k-point, so the index and κ with our DFT code's ε∞ haven't been compared with measurements.", "properties": {"density": {"bar": "met", "least_change_taken_as_resolved": "12%"}, "Young's modulus": {"bar": "missed, with an error in a change of 21% (23% among films), against a bar of 11% and 64% for predicting no change", "least_change_taken_as_resolved": "26%"}, "refractive index": {"bar": "missed, with an error in a change of 4.1% among films, against a bar of 3.5% and 19% for predicting no change", "least_change_taken_as_resolved": "7%"}, "dielectric constant κ": {"bar": "missed, with an error in a change of 37% (45% among films), against a bar of 15% and 90% for predicting no change", "least_change_taken_as_resolved": "57%"}, "mean bond length": {"bar": "missed, with an error in a change of 2.7% among films, against a bar of 2% and 22% for predicting no change", "least_change_taken_as_resolved": "4%"}, "mean coordination number": {"bar": "missed, with an error in a change of 13% (15% among films), against a bar of 10% and 69% for predicting no change", "least_change_taken_as_resolved": "17%"}}}, "density_g_per_cm3": {"mean": 6.224, "standard_error": 0.037, "cells": 6}, "youngs_modulus_gpa": {"mean": 124.245, "standard_error": 4.162, "cells": 6}, "refractive_index": {"mean": 2.112, "standard_error": 0.009, "cells": 4}, "static_dielectric_constant": {"mean": 14.175, "standard_error": 0.418, "cells": 4}, "mean_coordination": {"mean": 5.276, "standard_error": 0.029, "cells": 6}, "mean_bond_length_angstrom": {"mean": 2.035, "standard_error": 0.003, "cells": 6}, "formation_energy_ev_per_atom": {"mean": -1.739, "standard_error": 0.004, "cells": 6}, "reuss_lower_bound_on_youngs_modulus_gpa": 117.863, "neighbours": {"Ga": {"O": {"number": 4.875, "median_distance_angstrom": 1.923}}, "O": {"Ga": {"number": 0.32, "median_distance_angstrom": 1.923}, "Sn": {"number": 2.0, "median_distance_angstrom": 2.067}, "Zn": {"number": 0.967, "median_distance_angstrom": 2.007}}, "Sn": {"O": {"number": 5.81, "median_distance_angstrom": 2.067}}, "Zn": {"O": {"number": 4.538, "median_distance_angstrom": 2.007}}}, "notes_on_the_results": {"remarks": ["HSE06's highest filled and lowest empty levels at Γ, which may be a defect's, lie 2.37, 2.38, 2.38, 2.30 eV apart in the cells. It puts the six levels on each side of the gap 1.18 eV further apart, on average, than r²SCAN does.", "No Tauc gap is given, since the fitted line ends below the cells' lowest transitions.", "The cells' own indices are 2.109, 2.106, 2.097, 2.136, and those cells' mean density is 6.245 g/cm³."]}, "run_times": ["r²SCAN response to a field in our DFT code, 4 runs (99 atoms): 27 to 31 s each on one H100."]}